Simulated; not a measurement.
{"formula": "Mg5TeSe4", "space_group": "I-4m2", "property": "effective masses", "method": {"name": "r²SCAN+rVV10 without spin–orbit coupling or phonons, as the bare bands' conductivity masses, averaged over each edge's carriers at 300 K", "program": "The DFT code and BoltzTraP2 26.3.1", "known_error": "In our tests against HSE06 with spin–orbit coupling, r²SCAN's mean masses were 8% off for the electrons of 12 semiconductors and 13% off for the holes of nine, which were mostly too light."}, "notes": ["A carrier's mass is the harmonic mean over directions.", "The distance to the next band is the least at one k-point, among the states within 0.1 eV of the edge.", "Spin–orbit coupling on its heavy atoms can change the masses markedly.", "Values are capped at 50 mₑ. A heavier mass is only rough, and the interpolation's noise can make it far too light.", "Coordinates of k are in the reciprocal axes of the conventional cell.", "The remaining notes are on the crystal's structure and ground state.", "The gap in r²SCAN+rVV10 is typically 20 to 30% too narrow, by our tests."], "caution": "Some of these results are doubtful; see the notes after them.", "structure": {"cell": {"a": 4.274, "c": 29.983}, "sites": [["Mg", "2a", 0, 0, 0], ["Mg", "4e", 0, 0, 0.1925], ["Mg", "4e", 0, 0, 0.404], ["Te", "2c", 0, 0.5, 0.25], ["Se", "4f", 0, 0.5, 0.048], ["Se", "4f", 0, 0.5, 0.6441]], "relaxed_in": "r²SCAN+rVV10", "starting_structure": "a calculated one, made by putting other elements into a structure from the Materials Project or the Crystallography Open Database and relaxing it with the learned potential PET-OMat"}, "values": {"electron_mass_mₑ": 0.24, "electron_masses_by_direction_mₑ": {"in the ab plane": 0.23, "along c": 0.24}, "electron_density_of_states_mass_mₑ": 0.23, "effective_density_of_conduction_states_at_300_K_per_cm3": 2.7e+18, "conduction_bottom_at": "Γ", "distance_to_the_next_conduction_band_eV": 0.58, "hole_mass_mₑ": 0.75, "hole_masses_by_direction_mₑ": {"in the ab plane": 0.5, "along c": "over 50"}, "hole_density_of_states_mass_mₑ": 3.5, "effective_density_of_valence_states_at_300_K_per_cm3": 1.6e+20, "valence_top_at": "zone-boundary point k = (0.5, 0, 0.5)", "distance_to_the_next_valence_band_eV": 0.65}, "ground_state": {"method": "r²SCAN+rVV10", "program": "dft", "energy_above_hull_meV_per_atom": 31, "magnetic_order": "none"}, "notes_on_the_results": {"notes": ["Holes, whose edge lies at the zone-boundary point k = (0.5, 0, 0.5): 0.50 mₑ in the ab plane and 9400 along c, with a harmonic mean of 0.75. Their density-of-states mass, with all bands and valleys, is 3.46 mₑ. At the edge's own wavevector, the next band lies 0.98 eV lower. Among the states within 0.1 eV of the edge, that vertical distance falls to about 0.65 eV.", "With spin–orbit coupling the valence top is at Γ, so the holes' masses may differ from these."]}, "run_times": {"this_property": ["r²SCAN+rVV10 single point with band energies, 2 runs (10 atoms, 49 k-points): 10 s (bands at 1 k-point) and 17 s (bands at 30 k-points) on 4 vCPUs (AMD EPYC).", "r²SCAN+rVV10 single point with band energies, 5 runs (10 atoms, 49 k-points): from 21 s (bands at 120 k-points) to 72 s (bands at 320 k-points) on 16 vCPUs, summing to 3.5 min.", "BoltzTraP2, band interpolation and Boltzmann transport (10 atoms, 3 bands, 608 irreducible k-points): 9 s on 4 vCPUs (Intel Xeon).", "Together these used 58 vCPU-minutes."]}}